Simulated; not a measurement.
{"material": "MgIn on β-Ga₂O₃(100)", "family": "contacts to zinc oxide and gallium oxide", "design": {"semiconductor": "beta-Ga2O3", "face": "(100)", "contact": "MgIn"}, "name": "MgIn on β-Ga₂O₃(100)", "semiconductor": "beta-Ga2O3", "semiconductor_face": "(100)", "contact": "MgIn", "contact_structure": "relaxed from COD 1538230", "contact_space_group": "P4/mmm", "spin": "none, so any magnetic order is left out", "terminating_element": null, "segregated_element": null, "method": "Periodic cells of alternating semiconductor and contact, each with two interfaces and its own orientation of the contact, which takes the strain. The learned potential PET-MAD chose each cell's endings and arrangement. The DFT code then relaxed all but the semiconductor's middle in r²SCAN (PAW, 480 eV). A barrier joins r²SCAN's Fermi level to the bulk's HSE06 band edges through the electrostatic potential in that middle. It and the interface energy are means of the cell's two interfaces. The interface energy is against the bulk semiconductor and the strained contact, whose strain energy is the learned potential's, at the chemical potentials given, which are in the middle of any range that is left free, and against the pure element for any added atoms. That with no reservoir has each cell at the potentials that favour it least, of those that the two crystals allow. A relaxation has settled once its forces are under 0.12 eV/Å and the next step promises under 0.03 eV, or once they are under 0.35 eV/Å and two steps have gained under 0.03 eV.", "check_against_measurements": {"summary": "This method failed its comparison with measurements on such contacts. Against published electron barriers of 28 contacts on ZnO and β-Ga₂O₃, it was 0.57 eV off (root mean square), and 0.28 eV too low on average. The difference between two contacts was 0.75 eV off, which is worse than the 0.25 eV of predicting none, as it makes barriers vary with the metal far more than measured ones do. Compounds and interface energies are unchecked. That comparison came before the search was made to favour stoichiometric faces, and a rerun of most of its cases was still worse than predicting none. The calculated gaps of ZnO and β-Ga₂O₃ are only 2.50 and 4.19 eV, against a measured 3.35 (as quoted in Allen's thesis, University of Canterbury, 2008) and 4.88 (as quoted by Mock et al., Physical Review B 96, 245205, 2017), so hole barriers are probably too low. So these values are this method's, and aren't known to be a real contact's.", "properties": {}}, "notes": ["every interface is clean and at 0 K; the search lets the outer 3 to 4 Å of each crystal mix, which for a reactive metal can take up most or all of the contact, as that may be only 11 Å thick", "the search is short and can miss the lowest arrangement, and the barriers have no image lowering or band bending", "the k-mesh is shifted to leave out the zone's centre, so states at a band's very edge aren't sampled; a negative barrier means that the Fermi level lies in the band, and its size is rough", "in choosing the cells, any more or less O than a stoichiometric face has was priced at whichever end of the semiconductor's range of chemical potentials favours it least"], "caution": "Some of these results are doubtful; see the notes after them.", "electron_barrier_eV": 0.65, "hole_barrier_eV": 3.54, "hse06_band_gap_eV": 4.19, "interface_energy_J_per_m2": -2.92, "interface_energy_with_no_reservoir_J_per_m2": -1.53, "values_are": "means over the cells", "cells_without_a_result": 0, "barrier_standard_error_eV": 0.23, "barrier_standard_error_is": "from the difference between a cell's two interfaces", "chemical_potentials_against_the_elements_eV": {"Ga": -2.61, "O": -1.74, "Mg": -0.14, "In": -0.14}, "cells": [{"contact_face": "(101)", "contact_strains_percent": [5.1, -3.9], "area_angstrom2": 35.3, "formula": "Ga33In13Mg15O55", "electron_barrier_eV": 0.49, "hole_barrier_eV": 3.7, "interface_energy_J_per_m2": -3.83, "rough_electron_barriers_at_the_semiconductors_upper_and_lower_faces_from_the_field_in_its_middle_eV": [0.23, 0.75], "k_mesh": [6, 6, 1], "largest_force_eV_per_angstrom": 0.144, "relaxation_settled": true, "thickest_mixed_layer_angstrom": 0.6, "contact_atoms": 28, "contact_atoms_over_3.6_angstrom_from_the_semiconductors": 17, "structure_from_the_learned_potential": {"lattice_angstrom": [[-6.077, 0.0, 0.0], [-3.038, -5.808, 0.0], [1.825, -2.274, 44.606]], "species": ["In", "Mg", "Mg", "In", "In", "In", "Mg", "O", "Mg", "Mg", "Mg", "O", "O", "O", "O", "O", "O", "Ga", "Ga", "Ga", "Ga", "O", "O", "O", "O", "Ga", "Ga", "Ga", "Ga", "O", "O", "O", "O", "O", "O", "O", "O", "Ga", "Ga", "Ga", "Ga", "O", "O", "O", "O", "Ga", "Ga", "Ga", "Ga", "O", "O", "O", "O", "O", "O", "O", "O", "Ga", "Ga", "Ga", "Ga", "O", "O", "O", "O", "Ga", "Ga", "Ga", "Ga", "O", "O", "O", "O", "O", "O", "O", "O", "Ga", "Ga", "Ga", "Ga", "O", "O", "O", "O", "Ga", "Ga", "Ga", "Ga", "O", "O", "O", "O", "O", "O", "Mg", "Mg", "Mg", "O", "O", "Ga", "In", "In", "In", "In", "Mg", "Mg", "In", "In", "In", "Mg", "Mg", "In", "In", "Mg", "Mg"], "cartesian_positions_angstrom": [[-2.887, -1.934, -18.402], [-4.442, -4.738, -18.383], [-5.999, -1.759, -18.354], [-7.483, -4.695, -18.139], [-4.582, -2.876, -16.0], [-5.81, -5.997, -15.877], [-8.927, -5.775, -15.523], [-8.697, -5.528, -13.615], [-7.682, -3.883, -13.08], [-4.793, -1.498, -13.024], [-4.32, -4.374, -12.992], [-5.93, -3.122, -12.925], [-3.175, -2.756, -12.85], [-7.604, -4.211, -11.052], [-4.612, -1.496, -10.999], [-4.53, -4.272, -10.992], [-1.475, -1.577, -10.927], [-3.028, -2.756, -10.879], [-6.083, -2.921, -10.868], [-7.612, -5.734, -9.987], [-4.54, -5.817, -9.959], [-6.089, -5.762, -8.982], [-3.025, -5.736, -8.945], [-3.045, -2.897, -8.947], [-6.068, -2.936, -8.933], [-1.52, -2.89, -7.883], [-4.554, -2.893, -7.868], [-3.042, -0.071, -7.032], [-6.073, -0.075, -7.017], [-1.52, -1.282, -7.006], [-4.556, -1.289, -6.98], [-7.595, -4.463, -6.887], [-4.557, -4.47, -6.884], [-3.038, -5.656, -5.055], [-6.076, -5.656, -5.058], [-3.038, -3.038, -4.931], [-6.076, -3.038, -4.931], [-7.596, -4.247, -4.864], [-4.557, -4.247, -4.864], [-6.076, -1.428, -4.054], [-3.038, -1.428, -4.054], [-4.557, -1.385, -3.02], [-1.519, -1.385, -3.02], [-7.596, -4.382, -2.931], [-4.557, -4.382, -2.931], [-6.076, -4.339, -1.897], [-3.038, -4.339, -1.897], [-4.557, -1.52, -1.087], [-1.519, -1.52, -1.087], [-3.038, -2.729, -1.02], [-6.076, -2.729, -1.02], [-3.038, -0.118, -0.913], [-6.076, -0.118, -0.913], [-4.557, -1.303, 0.913], [-1.519, -1.303, 0.913], [-7.596, -4.5, 1.02], [-4.557, -4.5, 1.02], [-6.076, -5.709, 1.087], [-3.038, -5.709, 1.087], [-4.557, -2.89, 1.897], [-1.519, -2.89, 1.897], [-3.038, -2.847, 2.931], [-6.076, -2.847, 2.931], [-3.038, -0.036, 3.02], [-6.076, -0.036, 3.02], [-4.557, -5.802, 4.054], [-7.596, -5.802, 4.054], [-3.038, -2.982, 4.864], [-6.076, -2.982, 4.864], [-7.596, -4.192, 4.931], [-4.557, -4.192, 4.931], [-1.519, -1.572, 5.07], [-4.557, -1.572, 5.07], [-6.077, -2.762, 6.899], [-3.039, -2.763, 6.907], [-3.04, -0.155, 7.026], [-6.078, -0.145, 7.023], [-4.562, -1.357, 7.031], [-1.518, -1.358, 7.031], [-6.076, -4.342, 7.861], [-3.038, -4.339, 7.876], [-7.587, -4.32, 8.941], [-4.565, -4.321, 8.941], [-1.509, -1.484, 8.994], [-4.568, -1.484, 8.994], [-3.038, -1.446, 9.982], [-6.077, -1.443, 10.012], [-7.597, -4.349, 10.852], [-4.558, -4.347, 10.852], [-3.041, -3.023, 10.982], [-3.038, -5.671, 10.99], [-6.078, -5.681, 10.984], [-6.076, -2.995, 11.085], [-7.58, -4.347, 12.883], [-4.574, -4.344, 12.882], [-3.038, -2.861, 13.0], [-6.081, -0.062, 13.025], [-3.028, -0.048, 13.038], [-1.478, -1.506, 13.183], [-4.6, -1.504, 13.221], [-6.087, -2.848, 13.145], [-6.019, -3.374, 16.019], [-4.5, -0.49, 16.009], [-1.431, -0.27, 16.137], [-7.571, -4.264, 18.536], [-4.491, -4.287, 18.61], [-5.99, -1.423, 18.612], [-2.967, -1.489, 18.581], [-1.328, -0.37, 21.139], [-5.894, -3.272, 21.157], [-4.354, -0.332, 21.121], [-2.849, -3.258, 21.162], [-2.734, -5.155, 23.685], [-4.236, -2.233, 23.718], [-5.753, -5.19, 23.714], [-1.221, -2.261, 23.744]]}, "structure_relaxed_in_r2scan": {"lattice_angstrom": [[-6.077, 0.0, 0.0], [-3.038, -5.808, 0.0], [1.919, -2.39, 44.408]], "species": ["In", "Mg", "Mg", "In", "In", "In", "Mg", "O", "Mg", "Mg", "Mg", "O", "O", "O", "O", "O", "O", "Ga", "Ga", "Ga", "Ga", "O", "O", "O", "O", "Ga", "Ga", "Ga", "Ga", "O", "O", "O", "O", "O", "O", "O", "O", "Ga", "Ga", "Ga", "Ga", "O", "O", "O", "O", "Ga", "Ga", "Ga", "Ga", "O", "O", "O", "O", "O", "O", "O", "O", "Ga", "Ga", "Ga", "Ga", "O", "O", "O", "O", "Ga", "Ga", "Ga", "Ga", "O", "O", "O", "O", "O", "O", "O", "O", "Ga", "Ga", "Ga", "Ga", "O", "O", "O", "O", "Ga", "Ga", "Ga", "Ga", "O", "O", "O", "O", "O", "O", "Mg", "Mg", "Mg", "O", "O", "Ga", "In", "In", "In", "In", "Mg", "Mg", "In", "In", "In", "Mg", "Mg", "In", "In", "Mg", "Mg"], "cartesian_positions_angstrom": [[-2.895, -1.876, -18.298], [-4.399, -4.708, -18.269], [-5.968, -1.696, -18.306], [-7.412, -4.56, -17.954], [-4.658, -2.868, -15.978], [-5.827, -5.977, -15.819], [-8.923, -5.787, -15.516], [-8.706, -5.54, -13.59], [-7.675, -3.902, -13.101], [-4.776, -1.507, -13.053], [-4.327, -4.391, -13.0], [-5.936, -3.119, -12.862], [-3.166, -2.783, -12.82], [-7.605, -4.219, -11.025], [-4.604, -1.502, -10.985], [-4.526, -4.28, -10.965], [-1.483, -1.587, -10.882], [-3.027, -2.778, -10.89], [-6.084, -2.919, -10.886], [-7.613, -5.746, -9.987], [-4.544, -5.82, -9.948], [-6.094, -5.765, -8.958], [-3.024, -5.748, -8.924], [-3.047, -2.902, -8.928], [-6.064, -2.937, -8.92], [-1.518, -2.888, -7.894], [-4.554, -2.892, -7.871], [-3.042, -0.076, -7.033], [-6.072, -0.08, -7.018], [-1.52, -1.288, -6.978], [-4.556, -1.296, -6.949], [-7.595, -4.463, -6.866], [-4.558, -4.472, -6.862], [-3.038, -5.65, -5.031], [-6.076, -5.651, -5.034], [-3.038, -3.038, -4.931], [-6.076, -3.038, -4.931], [-7.596, -4.247, -4.864], [-4.557, -4.247, -4.864], [-6.076, -1.428, -4.054], [-3.038, -1.428, -4.054], [-4.557, -1.385, -3.02], [-1.519, -1.385, -3.02], [-7.596, -4.382, -2.931], [-4.557, -4.382, -2.931], [-6.076, -4.339, -1.897], [-3.038, -4.339, -1.897], [-4.557, -1.52, -1.087], [-1.519, -1.52, -1.087], [-3.038, -2.729, -1.02], [-6.076, -2.729, -1.02], [-3.038, -0.118, -0.913], [-6.076, -0.118, -0.913], [-4.557, -1.303, 0.913], [-1.519, -1.303, 0.913], [-7.596, -4.5, 1.02], [-4.557, -4.5, 1.02], [-6.076, -5.709, 1.087], [-3.038, -5.709, 1.087], [-4.557, -2.89, 1.897], [-1.519, -2.89, 1.897], [-3.038, -2.847, 2.931], [-6.076, -2.847, 2.931], [-3.038, -0.036, 3.02], [-6.076, -0.036, 3.02], [-4.557, -5.802, 4.054], [-7.596, -5.802, 4.054], [-3.038, -2.982, 4.864], [-6.076, -2.982, 4.864], [-7.596, -4.192, 4.931], [-4.557, -4.192, 4.931], [-1.522, -1.579, 5.041], [-4.559, -1.579, 5.041], [-6.081, -2.765, 6.867], [-3.043, -2.767, 6.875], [-3.044, -0.146, 6.973], [-6.082, -0.139, 6.969], [-4.565, -1.354, 7.034], [-1.522, -1.354, 7.034], [-6.083, -4.347, 7.864], [-3.046, -4.348, 7.88], [-7.596, -4.324, 8.912], [-4.572, -4.325, 8.914], [-1.516, -1.478, 8.962], [-4.574, -1.478, 8.961], [-3.045, -1.445, 9.971], [-6.083, -1.462, 10.011], [-7.596, -4.333, 10.864], [-4.579, -4.335, 10.868], [-3.05, -3.022, 10.941], [-3.045, -5.669, 10.933], [-6.088, -5.683, 10.948], [-6.086, -3.019, 11.018], [-7.609, -4.363, 12.841], [-4.561, -4.372, 12.843], [-3.064, -2.863, 12.984], [-6.091, -0.075, 12.982], [-3.05, -0.046, 13.024], [-1.51, -1.499, 13.141], [-4.611, -1.5, 13.168], [-6.12, -2.838, 13.344], [-5.964, -3.329, 16.034], [-4.493, -0.403, 16.128], [-1.435, -0.284, 16.132], [-7.561, -4.221, 18.487], [-4.479, -4.241, 18.552], [-5.986, -1.417, 18.573], [-2.951, -1.464, 18.581], [-1.314, -0.323, 21.064], [-5.886, -3.231, 21.085], [-4.336, -0.304, 21.055], [-2.836, -3.229, 21.092], [-2.684, -5.235, 23.599], [-4.155, -2.248, 23.659], [-5.697, -5.238, 23.638], [-1.164, -2.316, 23.686]]}}, {"contact_face": "(101)", "contact_strains_percent": [5.1, -3.9], "area_angstrom2": 35.3, "formula": "Ga36In12Mg14O55", "electron_barrier_eV": 0.52, "hole_barrier_eV": 3.67, "interface_energy_J_per_m2": -1.96, "k_mesh": [6, 6, 1], "largest_force_eV_per_angstrom": 0.119, "relaxation_settled": true, "thickest_mixed_layer_angstrom": 3.0, "contact_atoms": 26, "contact_atoms_over_3.6_angstrom_from_the_semiconductors": 10, "structure_from_the_learned_potential": {"lattice_angstrom": [[-6.077, 0.0, 0.0], [-3.038, -5.808, 0.0], [0.405, -0.664, 44.355]], "species": ["In", "In", "In", "Mg", "Ga", "In", "Mg", "Ga", "O", "O", "Mg", "Mg", "Mg", "O", "O", "O", "O", "O", "O", "Ga", "Ga", "Ga", "Ga", "O", "O", "O", "O", "Ga", "Ga", "Ga", "Ga", "O", "O", "O", "O", "O", "O", "O", "O", "Ga", "Ga", "Ga", "Ga", "O", "O", "O", "O", "Ga", "Ga", "Ga", "Ga", "O", "O", "O", "O", "O", "O", "O", "O", "Ga", "Ga", "Ga", "Ga", "O", "O", "O", "O", "Ga", "Ga", "Ga", "Ga", "O", "O", "O", "O", "O", "O", "O", "O", "Ga", "Ga", "Ga", "Ga", "O", "O", "O", "O", "Ga", "Ga", "Ga", "Ga", "O", "O", "O", "O", "O", "O", "Mg", "Mg", "Mg", "O", "Ga", "Ga", "In", "In", "Mg", "Mg", "In", "In", "In", "In", "Mg", "Mg", "In", "In", "Mg", "Mg"], "cartesian_positions_angstrom": [[-1.259, -1.283, -18.356], [-2.79, -4.457, -18.22], [-5.914, -4.426, -18.007], [-4.284, -1.489, -17.991], [-4.549, -3.256, -15.836], [-1.629, -2.779, -15.892], [-6.156, -0.025, -15.508], [-4.742, -4.218, -13.376], [-5.952, -0.041, -13.552], [-5.988, -5.698, -13.233], [-4.454, -1.359, -13.026], [-7.634, -4.346, -13.045], [-1.479, -1.321, -13.012], [-6.078, -2.86, -12.846], [-3.054, -2.872, -12.858], [-7.607, -4.233, -11.011], [-4.559, -1.535, -10.989], [-1.502, -1.547, -10.995], [-4.553, -4.24, -11.109], [-3.048, -2.907, -10.865], [-6.072, -2.895, -10.849], [-4.558, -5.77, -10.021], [-7.594, -5.784, -9.97], [-6.062, -5.741, -8.991], [-3.051, -5.742, -8.991], [-3.044, -2.91, -8.95], [-6.07, -2.917, -8.943], [-4.555, -2.888, -7.865], [-1.521, -2.888, -7.877], [-3.035, -0.063, -7.032], [-6.08, -0.065, -7.033], [-4.556, -1.269, -7.028], [-1.52, -1.279, -7.016], [-4.555, -4.466, -6.898], [-7.597, -4.466, -6.907], [-3.036, -5.659, -5.072], [-6.077, -5.659, -5.072], [-3.038, -3.038, -4.931], [-6.076, -3.038, -4.931], [-7.596, -4.247, -4.864], [-4.557, -4.247, -4.864], [-6.076, -1.428, -4.054], [-3.038, -1.428, -4.054], [-4.557, -1.385, -3.02], [-1.519, -1.385, -3.02], [-7.596, -4.382, -2.931], [-4.557, -4.382, -2.931], [-6.076, -4.339, -1.897], [-3.038, -4.339, -1.897], [-4.557, -1.52, -1.087], [-1.519, -1.52, -1.087], [-3.038, -2.729, -1.02], [-6.076, -2.729, -1.02], [-3.038, -0.118, -0.913], [-6.076, -0.118, -0.913], [-4.557, -1.303, 0.913], [-1.519, -1.303, 0.913], [-7.596, -4.5, 1.02], [-4.557, -4.5, 1.02], [-6.076, -5.709, 1.087], [-3.038, -5.709, 1.087], [-4.557, -2.89, 1.897], [-1.519, -2.89, 1.897], [-3.038, -2.847, 2.931], [-6.076, -2.847, 2.931], [-3.038, -0.036, 3.02], [-6.076, -0.036, 3.02], [-4.557, -5.802, 4.054], [-7.596, -5.802, 4.054], [-3.038, -2.982, 4.864], [-6.076, -2.982, 4.864], [-7.596, -4.192, 4.931], [-4.557, -4.192, 4.931], [-1.52, -1.572, 5.063], [-4.557, -1.574, 5.06], [-6.079, -2.763, 6.892], [-3.036, -2.76, 6.9], [-6.078, -0.134, 7.0], [-3.039, -0.141, 6.998], [-4.561, -1.347, 7.017], [-1.518, -1.348, 7.03], [-6.078, -4.341, 7.87], [-3.034, -4.336, 7.878], [-4.561, -4.347, 8.938], [-7.589, -4.316, 8.949], [-4.568, -1.47, 8.955], [-1.508, -1.469, 8.989], [-3.053, -1.48, 9.968], [-6.061, -1.393, 9.986], [-4.546, -4.369, 10.86], [-7.603, -4.222, 10.879], [-3.072, -3.032, 10.974], [-6.11, -5.732, 10.986], [-6.036, -2.962, 11.011], [-3.022, -5.668, 11.041], [-7.441, -4.244, 12.897], [-4.702, -4.585, 12.907], [-3.244, -0.058, 12.993], [-5.84, -2.975, 13.014], [-2.959, -5.35, 13.086], [-4.997, -1.213, 13.548], [-4.869, -1.26, 15.481], [-2.194, -1.12, 15.911], [-7.423, -3.862, 15.768], [-4.349, -4.247, 15.83], [-4.246, -2.021, 18.207], [-5.78, -4.956, 18.397], [-1.199, -1.939, 18.465], [-2.734, -4.907, 18.509], [-5.641, -3.022, 20.96], [-4.15, -0.127, 20.954], [-1.121, -0.066, 21.067], [-2.614, -2.998, 20.986], [-3.972, -4.023, 23.673], [-2.5, -1.188, 23.558], [-5.492, -1.171, 23.504], [-6.988, -4.09, 23.581]]}, "structure_relaxed_in_r2scan": {"lattice_angstrom": [[-6.077, 0.0, 0.0], [-3.038, -5.808, 0.0], [0.405, -0.72, 44.452]], "species": ["In", "In", "In", "Mg", "Ga", "In", "Mg", "Ga", "O", "O", "Mg", "Mg", "Mg", "O", "O", "O", "O", "O", "O", "Ga", "Ga", "Ga", "Ga", "O", "O", "O", "O", "Ga", "Ga", "Ga", "Ga", "O", "O", "O", "O", "O", "O", "O", "O", "Ga", "Ga", "Ga", "Ga", "O", "O", "O", "O", "Ga", "Ga", "Ga", "Ga", "O", "O", "O", "O", "O", "O", "O", "O", "Ga", "Ga", "Ga", "Ga", "O", "O", "O", "O", "Ga", "Ga", "Ga", "Ga", "O", "O", "O", "O", "O", "O", "O", "O", "Ga", "Ga", "Ga", "Ga", "O", "O", "O", "O", "Ga", "Ga", "Ga", "Ga", "O", "O", "O", "O", "O", "O", "Mg", "Mg", "Mg", "O", "Ga", "Ga", "In", "In", "Mg", "Mg", "In", "In", "In", "In", "Mg", "Mg", "In", "In", "Mg", "Mg"], "cartesian_positions_angstrom": [[-1.247, -1.274, -18.428], [-2.803, -4.449, -18.284], [-5.902, -4.338, -18.156], [-4.256, -1.387, -18.168], [-4.641, -3.035, -15.987], [-1.754, -2.752, -15.979], [-6.011, -0.19, -15.582], [-5.145, -4.256, -13.88], [-5.936, -0.151, -13.626], [-6.092, -5.73, -13.28], [-4.455, -1.462, -13.058], [-7.823, -4.396, -12.988], [-1.479, -1.307, -12.976], [-6.098, -2.913, -12.846], [-2.948, -2.787, -12.81], [-7.61, -4.25, -10.962], [-4.564, -1.533, -10.983], [-1.456, -1.536, -10.942], [-4.537, -4.195, -10.904], [-3.051, -2.898, -10.87], [-6.047, -2.949, -10.862], [-4.536, -5.772, -9.965], [-7.587, -5.807, -9.953], [-6.064, -5.773, -8.944], [-3.022, -5.763, -8.926], [-3.026, -2.881, -8.911], [-6.072, -2.907, -8.904], [-4.547, -2.889, -7.87], [-1.512, -2.882, -7.863], [-3.031, -0.077, -7.02], [-6.068, -0.079, -7.014], [-4.548, -1.291, -6.952], [-1.512, -1.288, -6.944], [-4.552, -4.468, -6.865], [-7.59, -4.467, -6.864], [-3.034, -5.648, -5.031], [-6.074, -5.649, -5.032], [-3.038, -3.038, -4.931], [-6.076, -3.038, -4.931], [-7.596, -4.247, -4.864], [-4.557, -4.247, -4.864], [-6.076, -1.428, -4.054], [-3.038, -1.428, -4.054], [-4.557, -1.385, -3.02], [-1.519, -1.385, -3.02], [-7.596, -4.382, -2.931], [-4.557, -4.382, -2.931], [-6.076, -4.339, -1.897], [-3.038, -4.339, -1.897], [-4.557, -1.52, -1.087], [-1.519, -1.52, -1.087], [-3.038, -2.729, -1.02], [-6.076, -2.729, -1.02], [-3.038, -0.118, -0.913], [-6.076, -0.118, -0.913], [-4.557, -1.303, 0.913], [-1.519, -1.303, 0.913], [-7.596, -4.5, 1.02], [-4.557, -4.5, 1.02], [-6.076, -5.709, 1.087], [-3.038, -5.709, 1.087], [-4.557, -2.89, 1.897], [-1.519, -2.89, 1.897], [-3.038, -2.847, 2.931], [-6.076, -2.847, 2.931], [-3.038, -0.036, 3.02], [-6.076, -0.036, 3.02], [-4.557, -5.802, 4.054], [-7.596, -5.802, 4.054], [-3.038, -2.982, 4.864], [-6.076, -2.982, 4.864], [-7.596, -4.192, 4.931], [-4.557, -4.192, 4.931], [-1.522, -1.58, 5.035], [-4.559, -1.581, 5.032], [-6.081, -2.767, 6.862], [-3.04, -2.764, 6.872], [-6.082, -0.129, 6.953], [-3.042, -0.14, 6.955], [-4.565, -1.345, 7.013], [-1.519, -1.348, 7.028], [-6.085, -4.349, 7.866], [-3.044, -4.344, 7.879], [-4.571, -4.355, 8.913], [-7.596, -4.325, 8.919], [-4.578, -1.472, 8.921], [-1.507, -1.47, 8.953], [-3.056, -1.491, 9.94], [-6.065, -1.408, 9.983], [-4.552, -4.377, 10.868], [-7.616, -4.249, 10.88], [-3.076, -3.046, 10.909], [-6.119, -5.746, 10.937], [-6.045, -2.971, 10.985], [-3.032, -5.679, 11.009], [-7.464, -4.269, 12.824], [-4.715, -4.592, 12.832], [-3.259, -0.068, 12.969], [-5.876, -2.998, 13.036], [-2.978, -5.346, 13.134], [-5.006, -1.227, 13.5], [-4.598, -1.387, 15.383], [-2.158, -0.991, 15.928], [-7.402, -3.846, 15.949], [-4.389, -4.153, 15.897], [-4.219, -1.947, 18.252], [-5.761, -4.895, 18.454], [-1.149, -1.897, 18.464], [-2.697, -4.904, 18.548], [-5.661, -2.994, 20.99], [-4.148, -0.067, 20.97], [-1.118, -0.037, 21.075], [-2.633, -2.958, 20.982], [-3.966, -4.018, 23.656], [-2.5, -1.144, 23.576], [-5.507, -1.167, 23.504], [-6.995, -4.065, 23.612]]}}, {"contact_face": "(101)", "contact_strains_percent": [6.8, -5.5], "area_angstrom2": 35.3, "formula": "Ga33In11Mg14O53", "electron_barrier_eV": 0.95, "hole_barrier_eV": 3.24, "interface_energy_J_per_m2": -2.96, "rough_electron_barriers_at_the_semiconductors_upper_and_lower_faces_from_the_field_in_its_middle_eV": [1.58, 0.31], "k_mesh": [6, 4, 1], "largest_force_eV_per_angstrom": 0.132, "relaxation_settled": true, "thickest_mixed_layer_angstrom": 2.9, "contact_atoms": 25, "contact_atoms_over_3.6_angstrom_from_the_semiconductors": 10, "structure_from_the_learned_potential": {"lattice_angstrom": [[0.0, 5.808, 0.0], [-6.077, 0.0, 0.0], [0.435, -2.184, 41.617]], "species": ["In", "In", "In", "Mg", "Ga", "Mg", "O", "Mg", "O", "O", "Mg", "Mg", "Ga", "O", "O", "O", "O", "O", "O", "Ga", "Ga", "Ga", "Ga", "O", "O", "O", "O", "Ga", "Ga", "Ga", "Ga", "O", "O", "O", "O", "O", "O", "O", "O", "Ga", "Ga", "Ga", "Ga", "O", "O", "O", "O", "Ga", "Ga", "Ga", "Ga", "O", "O", "O", "O", "O", "O", "O", "O", "Ga", "Ga", "Ga", "Ga", "O", "O", "O", "O", "Ga", "Ga", "Ga", "Ga", "O", "O", "O", "O", "O", "O", "O", "O", "Ga", "Ga", "Ga", "Ga", "O", "O", "O", "O", "Ga", "Ga", "Mg", "Mg", "O", "O", "O", "O", "Mg", "Ga", "In", "In", "Mg", "Mg", "In", "In", "In", "In", "Mg", "Mg", "In", "In", "Mg", "Mg"], "cartesian_positions_angstrom": [[-3.352, 1.311, -18.079], [-0.19, 0.919, -17.961], [-2.032, 4.314, -17.882], [-5.21, 3.52, -16.859], [-1.742, 2.317, -16.008], [-3.586, 5.738, -15.427], [-4.869, 4.312, -15.176], [-0.528, 4.356, -14.174], [-3.194, 0.208, -13.538], [-6.006, 0.207, -13.297], [-4.28, 4.379, -13.069], [-1.564, 1.426, -13.048], [-4.62, 1.463, -12.926], [-5.978, 2.925, -12.899], [-3.149, 2.779, -12.84], [-1.511, 1.592, -11.015], [-4.531, 4.282, -11.008], [-4.587, 1.563, -10.993], [-1.528, 4.254, -10.955], [-0.038, 3.017, -10.877], [-2.994, 2.956, -10.856], [-1.513, 0.028, -10.006], [-4.56, 0.007, -9.952], [-3.028, 0.065, -8.976], [-0.006, 0.049, -8.969], [-6.069, 2.902, -8.944], [-3.045, 2.891, -8.935], [-1.516, 2.919, -7.879], [-4.559, 2.915, -7.865], [-3.035, 5.737, -7.028], [-0.004, 5.735, -7.023], [-4.556, 4.529, -7.004], [-1.52, 4.522, -6.996], [-1.517, 1.342, -6.894], [-4.558, 1.337, -6.89], [-3.037, 0.151, -5.062], [0.0, 0.151, -5.06], [-3.038, 2.77, -4.931], [0.0, 2.77, -4.931], [-1.519, 1.561, -4.864], [-4.557, 1.561, -4.864], [-3.038, 4.38, -4.054], [0.0, 4.38, -4.054], [-1.519, 4.423, -3.02], [-4.557, 4.423, -3.02], [-1.519, 1.426, -2.931], [-4.557, 1.426, -2.931], [0.0, 1.469, -1.897], [-3.038, 1.469, -1.897], [-1.519, 4.288, -1.087], [-4.557, 4.288, -1.087], [0.0, 3.079, -1.02], [-3.038, 3.079, -1.02], [0.0, 5.69, -0.913], [-3.038, 5.69, -0.913], [-1.519, 4.504, 0.913], [-4.557, 4.504, 0.913], [-1.519, 1.308, 1.02], [-4.557, 1.308, 1.02], [0.0, 0.099, 1.087], [-3.038, 0.099, 1.087], [-1.519, 2.918, 1.897], [-4.557, 2.918, 1.897], [0.0, 2.961, 2.931], [-3.038, 2.961, 2.931], [0.0, 5.772, 3.02], [-3.038, 5.772, 3.02], [-4.557, 0.006, 4.054], [-1.519, 0.006, 4.054], [0.0, 2.826, 4.864], [-3.038, 2.826, 4.864], [-4.557, 1.616, 4.931], [-1.519, 1.616, 4.931], [-4.557, 4.227, 5.051], [-1.519, 4.227, 5.051], [-3.039, 3.046, 6.881], [0.001, 3.045, 6.881], [-0.0, 5.614, 6.978], [-3.04, 5.611, 6.983], [-1.519, 4.423, 7.056], [-4.56, 4.423, 7.056], [0.003, 1.434, 7.805], [-3.037, 1.435, 7.805], [-1.517, 1.465, 8.821], [-4.555, 1.466, 8.825], [-1.517, 4.331, 9.074], [-4.563, 4.335, 9.078], [-3.038, 4.336, 10.103], [-0.002, 4.318, 10.125], [-1.511, 1.45, 10.738], [-4.57, 1.446, 10.745], [-6.053, 2.78, 11.187], [-3.061, 0.08, 11.178], [-3.012, 2.811, 11.177], [-0.042, 5.841, 11.214], [-0.223, 5.588, 13.139], [-3.292, -0.012, 13.159], [-2.831, 2.977, 13.372], [-5.885, 2.716, 13.468], [-4.365, 4.067, 15.817], [-1.315, 3.998, 15.919], [-2.796, 1.054, 15.94], [-5.847, 0.989, 15.99], [-5.87, 4.798, 18.536], [-2.837, 4.83, 18.526], [-1.302, 1.935, 18.512], [-4.345, 1.954, 18.457], [-5.862, 2.712, 21.13], [-2.876, 2.76, 21.039], [-1.315, 5.721, 21.101], [-4.39, 5.732, 21.094]]}, "structure_relaxed_in_r2scan": {"lattice_angstrom": [[0.0, 5.808, 0.0], [-6.077, 0.0, 0.0], [0.452, -2.639, 41.5]], "species": ["In", "In", "In", "Mg", "Ga", "Mg", "O", "Mg", "O", "O", "Mg", "Mg", "Ga", "O", "O", "O", "O", "O", "O", "Ga", "Ga", "Ga", "Ga", "O", "O", "O", "O", "Ga", "Ga", "Ga", "Ga", "O", "O", "O", "O", "O", "O", "O", "O", "Ga", "Ga", "Ga", "Ga", "O", "O", "O", "O", "Ga", "Ga", "Ga", "Ga", "O", "O", "O", "O", "O", "O", "O", "O", "Ga", "Ga", "Ga", "Ga", "O", "O", "O", "O", "Ga", "Ga", "Ga", "Ga", "O", "O", "O", "O", "O", "O", "O", "O", "Ga", "Ga", "Ga", "Ga", "O", "O", "O", "O", "Ga", "Ga", "Mg", "Mg", "O", "O", "O", "O", "Mg", "Ga", "In", "In", "Mg", "Mg", "In", "In", "In", "In", "Mg", "Mg", "In", "In", "Mg", "Mg"], "cartesian_positions_angstrom": [[-3.329, 1.422, -17.963], [-0.127, 0.929, -17.717], [-2.062, 4.375, -17.877], [-5.231, 3.629, -16.868], [-1.729, 2.405, -15.963], [-3.574, 5.747, -15.455], [-4.83, 4.297, -15.127], [-0.516, 4.316, -14.192], [-3.208, 0.221, -13.537], [-6.01, 0.177, -13.259], [-4.274, 4.367, -13.102], [-1.563, 1.421, -13.062], [-4.62, 1.436, -12.919], [-5.969, 2.902, -12.87], [-3.152, 2.769, -12.8], [-1.511, 1.586, -10.994], [-4.529, 4.276, -10.986], [-4.587, 1.554, -10.967], [-1.525, 4.237, -10.917], [-0.031, 3.007, -10.892], [-2.995, 2.949, -10.866], [-1.513, 0.022, -10.003], [-4.562, -0.0, -9.948], [-3.029, 0.054, -8.96], [-0.008, 0.044, -8.951], [-6.066, 2.9, -8.934], [-3.044, 2.887, -8.923], [-1.513, 2.919, -7.889], [-4.558, 2.915, -7.871], [-3.033, 5.734, -7.03], [-0.003, 5.731, -7.024], [-4.555, 4.524, -6.983], [-1.519, 4.517, -6.978], [-1.516, 1.341, -6.88], [-4.558, 1.336, -6.875], [-3.037, 0.156, -5.046], [-0.0, 0.156, -5.044], [-3.038, 2.77, -4.931], [0.0, 2.77, -4.931], [-1.519, 1.561, -4.864], [-4.557, 1.561, -4.864], [-3.038, 4.38, -4.054], [0.0, 4.38, -4.054], [-1.519, 4.423, -3.02], [-4.557, 4.423, -3.02], [-1.519, 1.426, -2.931], [-4.557, 1.426, -2.931], [0.0, 1.469, -1.897], [-3.038, 1.469, -1.897], [-1.519, 4.288, -1.087], [-4.557, 4.288, -1.087], [0.0, 3.079, -1.02], [-3.038, 3.079, -1.02], [0.0, 5.69, -0.913], [-3.038, 5.69, -0.913], [-1.519, 4.504, 0.913], [-4.557, 4.504, 0.913], [-1.519, 1.308, 1.02], [-4.557, 1.308, 1.02], [0.0, 0.099, 1.087], [-3.038, 0.099, 1.087], [-1.519, 2.918, 1.897], [-4.557, 2.918, 1.897], [0.0, 2.961, 2.931], [-3.038, 2.961, 2.931], [0.0, 5.772, 3.02], [-3.038, 5.772, 3.02], [-4.557, 0.006, 4.054], [-1.519, 0.006, 4.054], [0.0, 2.826, 4.864], [-3.038, 2.826, 4.864], [-4.557, 1.616, 4.931], [-1.519, 1.616, 4.931], [-4.561, 4.219, 5.021], [-1.523, 4.219, 5.021], [-3.045, 3.045, 6.858], [-0.005, 3.045, 6.86], [-0.008, 5.617, 6.941], [-3.047, 5.619, 6.944], [-1.528, 4.426, 7.061], [-4.565, 4.426, 7.061], [-0.01, 1.429, 7.8], [-3.048, 1.433, 7.802], [-1.528, 1.463, 8.807], [-4.568, 1.465, 8.808], [-1.538, 4.327, 9.034], [-4.572, 4.34, 9.04], [-3.053, 4.347, 10.094], [-0.018, 4.302, 10.093], [-1.527, 1.45, 10.741], [-4.59, 1.45, 10.74], [-6.067, 2.781, 11.156], [-3.073, 0.087, 11.156], [-3.033, 2.82, 11.148], [-0.078, 5.823, 11.169], [-0.24, 5.464, 13.082], [-3.506, 0.024, 13.144], [-2.707, 3.023, 13.342], [-5.827, 2.518, 13.523], [-4.304, 4.087, 15.707], [-1.283, 4.019, 15.963], [-2.777, 1.115, 15.866], [-5.793, 0.905, 16.103], [-5.753, 4.877, 18.582], [-2.73, 5.01, 18.537], [-1.208, 2.016, 18.531], [-4.244, 2.116, 18.416], [-5.726, 2.856, 21.084], [-2.73, 2.894, 21.02], [-1.185, 5.674, 21.171], [-4.254, 5.823, 21.2]]}}], "notes_on_the_results": {"notes": ["in cells 1, 2 and 3 one or more of the contact's atoms have at least four O neighbours, as in their oxide, which the mixed layer's thickness can miss; the barrier is that of this reacted interface", "in cells 1 and 3 the two interfaces together hold much more O than the semiconductor's formula gives, as the search could add and remove atoms; a real contact with less O to draw on could have another barrier", "at electron barriers under 0.31 eV the Fermi level is inside r²SCAN's own conduction band, whose electrons may hold the barrier up", "in 2 of its 3 cells the two crystals have mixed, so the interface isn't abrupt: the barrier there is that of the mixed layer found, and not of the contact's own crystal and face, and the interface energy includes the heat of that reaction, as far as this thin cell and short search let it go", "the search could add or remove atoms at the chemical potentials given, as if from a reservoir, and the interface energy includes what that gained; had the two crystals been their only source, with pure elements left over, the same cells would give −1.53 J/m², or less if those elements reacted in turn", "the valence edge is the highest level on the k-mesh, without spin–orbit coupling, so the gap and the hole barrier may be a little over this method's converged values"]}, "run_times": ["structure search with the learned potential PET-MAD, 3 runs (111 to 117 atoms): 361 to 745 s each on 16 vCPUs (AMD EPYC, Intel Xeon).", "r²SCAN relaxation, 3 runs (111 to 117 atoms): 186 to 307 s each on 16 vCPUs (AMD EPYC, Intel Xeon).", "r²SCAN single point (116 atoms): 680 s on 16 vCPUs (AMD EPYC).", "r²SCAN single point, 2 runs (111 to 117 atoms): 114 to 182 s each on 16 vCPUs (AMD EPYC)."]}